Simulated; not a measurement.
{"formula": "BaIn2P2", "space_group": "P2_1/m", "property": "band gap under pressure", "method": {"name": "r²SCAN+rVV10, from cells of slightly less and more volume with the shape and atoms relaxed, at 0 K", "program": "dft", "known_error": "In our tests of r²SCAN on nine mostly stiff crystals without moments, the gap's dE/d ln V was on average 1.0 eV from the measured one and its dE/dP 7 meV per GPa, though a soft crystal's error per GPa can be many times that."}, "caution": "The crystal's structure or ground state is in some doubt; see the notes after the results.", "structure": {"cell": {"a": 10.015, "b": 4.187, "c": 13.033, "beta": 95.31}, "sites": [["Ba", "2e", 0.0525, 0.25, 0.344], ["Ba", "2e", 0.66, 0.25, 0.9106], ["In", "2e", 0.0525, 0.25, 0.9041], ["In", "2e", 0.2724, 0.25, 0.7828], ["In", "2e", 0.4541, 0.25, 0.3365], ["In", "2e", 0.6872, 0.25, 0.467], ["P", "2e", 0.1079, 0.25, 0.1053], ["P", "2e", 0.1755, 0.25, 0.5888], ["P", "2e", 0.5773, 0.25, 0.1629], ["P", "2e", 0.7036, 0.25, 0.6669]], "relaxed_in": "r²SCAN+rVV10", "starting_structure": "a measured one from the Crystallography Open Database"}, "values": {"gap_slope_with_pressure_meV_per_GPa": 38.3, "gap_slope_with_log_volume_eV": -1.72, "least_direct_gap_slope_with_log_volume_eV": -2.25, "hydrostatic_bulk_modulus_GPa": 45.0}, "ground_state": {"method": "r²SCAN+rVV10", "program": "dft", "energy_above_hull_meV_per_atom": 0, "band_gap_eV": 0.69, "magnetic_order": "none"}, "notes_on_the_results": {"notes": ["With 2% less and more volume (steps of 0.02 in ln V), and the shape and atoms relaxed, the pressure changes by +0.94 and −0.86 GPa, which is a bulk modulus of 45.0 GPa. Each 1% of volume changes a by 0.33%, b by 0.25% and c by 0.39%, and the angles too.", "The r²SCAN+rVV10 gap changes by +35 meV when squeezed and by −34 meV when stretched, so dE/d ln V is −1.72 eV and dE/dP is 38.3 meV per GPa.", "The least direct gap changes by +47 meV when squeezed and by −43 meV when stretched, so its dE/d ln V is −2.25 eV and its dE/dP is 50.1 meV per GPa.", "The remaining notes are on the crystal's structure and ground state.", "Learned potentials relaxed some other structures of this formula and put them higher, and DFT didn't calculate them, so one may still be lower.", "At its size, the gap in r²SCAN+rVV10 is typically 20 to 40% too narrow, by our tests, and can be under half the real one."]}, "run_times": {"this_property": ["r²SCAN+rVV10 relaxation in a fixed cell, 7 runs (20 atoms, 72 k-points): from 23 s (4 steps) to 52 s (7 steps) on 16 vCPUs, summing to 3.8 min.", "r²SCAN+rVV10 single point with band energies, 3 runs (20 atoms, 48 k-points, bands at 52 k-points): 16 to 19 s each on 16 vCPUs (AMD EPYC), summing to 52 s.", "Together these used 75 vCPU-minutes."]}}